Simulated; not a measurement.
{"formula": "UOCl4", "space_group": "I4/m", "property": "electric field gradients and quadrupole couplings", "method": {"name": "r²SCAN+rVV10", "program": "dft", "known_error": "In our tests on 74 crystals, 83 quadrupole couplings of various elements lay typically 10% from the measured ones, and within 25% four times in five, though small ones can be far off."}, "notes": ["The gradients are for atoms at rest. Vzz is the tensor's principal value of largest size. A coupling is the size of eQVzz/h, for the isotope's tabulated quadrupole moment Q (Stone, IAEA, INDC(NDS)-0833, 2021). The gradients are calculated with harder PAW data than usual, which can change the gradients at elements other than U by about a tenth.", "Spin–orbit coupling is left out, which can move the gradients at and beside U. In our tests it moved some heavy elements' by next to nothing, and Bi's in Bi₂Se₃ by over half.", "The remaining notes are on the crystal's structure and ground state.", "Where empty 5f levels set the gap, that in r²SCAN+rVV10 can be far narrower than a hybrid functional's, and we haven't tested it against measurement.", "With spin–orbit coupling a gap in r²SCAN+rVV10 is usually too narrow, so it needn't be nearer the real one than the gap without."], "structure": {"cell": {"a": 8.792, "c": 4.08}, "sites": [["U", "2a", 0, 0, 0], ["O", "2b", 0, 0, 0.5], ["Cl", "8h", 0.0736, 0.2713, 0]], "relaxed_in": "r²SCAN+rVV10", "starting_structure": "a calculated one, made by putting other elements into a structure from the Materials Project or the Crystallography Open Database and relaxing it with the learned potential PET-OMat"}, "values": {"sites": {"U": {"Vzz_1e21_V_per_m2": -13.0, "asymmetry": 0.0, "Vzz_axis": "along c (towards a neighbouring O)"}, "O": {"Vzz_1e21_V_per_m2": 3.54, "asymmetry": 0.0, "isotope": "17O", "quadrupole_coupling_size_MHz": 2.19, "highest_NQR_line_MHz": 0.658}, "Cl": {"Vzz_1e21_V_per_m2": 6.06, "asymmetry": 0.1, "isotope": "35Cl", "quadrupole_coupling_size_MHz": 12.0, "highest_NQR_line_MHz": 5.99}}}, "ground_state": {"method": "r²SCAN+rVV10", "program": "dft", "energy_above_hull_meV_per_atom": 25, "magnetic_order": "none"}, "run_times": {"this_property": ["r²SCAN+rVV10 single point with electric field gradients (6 atoms, 320 k-points, 800 eV cutoff): 1.8 min on 4 vCPUs (Intel Xeon)."]}}